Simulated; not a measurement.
{"formula": "K3EuSb2O6", "space_group": "P-3m1", "property": "relaxed structure and formation energy", "method": {"name": "r²SCAN", "program": "dft", "known_error": "On oxides and halides in our tests, it missed measured formation enthalpies by 0.07 eV per atom and volumes by 1% on average. Its competing phases and elements may have used any of our builds. Put on one zero, their energies agreed within 0.13 meV per atom in nine of ten, but about one magnetic run in fifty ended in another state."}, "notes": ["A learned potential took the relaxation's first steps, and DFT finished it. No distortion of lower symmetry was looked for, except any that an order of spins or orbitals brings, so the crystal may be unstable against one.", "The values with spin–orbit coupling rest on a further run, with no atom moved and the spins started along c. All the others leave it out.", "The hull is built from a list of measured and predicted phases of these elements, in the same method. Most of those were relaxed by a learned potential and then loosely by DFT, which in a few left the potential's cell as it was.", "A label such as K1 counts that element's sites, in the structure's order.", "Our list of phases has no other structure of this formula, so none was compared.", "r²SCAN puts Eu's filled 4f levels too high, which narrows the gap of a compound of divalent Eu or closes it, and its volume can be 5% too small. It also binds trivalent Eu too weakly, by about 0.6 eV for each Eu atom beyond its usual error, in our test against measurement.", "Beside the open 4f shell of trivalent Ce, Eu or Yb, the gap in r²SCAN usually opens at the 4f levels, and was 4 to 8 times too narrow in our tests on five oxides.", "r²SCAN can choose the wrong magnetic order, or give one to a crystal that really has none."], "caution": "Some of these results are doubtful; see the notes after them.", "values": {"formation_energy_eV_per_atom": -2.02, "energy_above_hull_meV_per_atom": 0, "cohesive_energy_eV_per_atom": 4.26, "band_gap_eV": 0.58, "gap_is_direct": false, "least_direct_gap_eV": 0.64, "density_g_per_cm3": 4.38, "volume_Å3_per_atom": 19.24, "magnetic_order": "ferromagnetic", "kind_of_order_is_decided_in_this_method": false, "net_moment_μB_per_formula_unit": 6.0, "formation_energy_with_spin_orbit_eV_per_atom": -2.022, "band_gap_with_spin_orbit_eV": 0.55, "dimensions_of_bonding": 3, "is_polar": false, "nearest_neighbours_Å": {"Sb–O": 1.93, "Eu–O": 2.31, "K–O": 2.86}, "neighbours": {"K1": "6 O at 2.86 Å", "K2": "9 O (3 at 2.93 and 6 at 3.08 Å)", "Eu": "6 O at 2.31 Å [EuO₆ octahedron]", "Sb": "3 O at 1.93 Å [SbO₃ trigonal pyramid]", "O": "1 Sb at 1.93 Å, 1 Eu at 2.31 Å and 4 K (1 at 2.86, 1 at 2.93 and 2 at 3.08 Å)"}, "shortest_distances_of_other_pairs_Å": {"K–Sb": 3.34, "K–Eu": 3.55}, "lowest_mixture_of_other_formulas": [{"formula": "K4Sb2O5", "space_group": "Pnma", "share_of_atoms": 0.658, "formation_energy_eV_per_atom": -1.679, "structure_is_from": "the Materials Project"}, {"formula": "Eu5Sb3O14", "space_group": "R-3m", "share_of_atoms": 0.235, "formation_energy_eV_per_atom": -2.626, "structure_is_by_analogy": true}, {"formula": "Eu7SbO12", "space_group": "I2_12_12_1", "share_of_atoms": 0.086, "formation_energy_eV_per_atom": -2.964, "structure_is_by_analogy": true}, {"formula": "KSb", "space_group": "P2_1/c", "share_of_atoms": 0.021, "formation_energy_eV_per_atom": -0.583, "structure_is_from": "the Materials Project"}], "energy_above_that_mixture_meV_per_atom": -32}, "structure": {"cell": {"a": 6.125, "c": 7.106}, "sites": [["K", "1a", 0, 0, 0], ["K", "2d", "1/3", "2/3", 0.3566], ["Eu", "1b", 0, 0, 0.5], ["Sb", "2d", "1/3", "2/3", 0.8267], ["O", "6i", 0.1745, 0.8255, 0.694]], "relaxed_in": "r²SCAN", "before_relaxation": {"source": "a guess, made by putting other elements into another crystal's structure, and relaxing or resizing it with learned potentials", "space_group": "P-3m1", "cell": {"a": 6.105, "c": 7.143}, "sites": [["K", "1a", 0, 0, 0], ["K", "2d", "1/3", "2/3", 0.3566], ["Eu", "1b", 0, 0, 0.5], ["Sb", "2d", "1/3", "2/3", 0.8278], ["O", "6i", 0.1741, 0.8259, 0.6946]]}}, "notes_on_the_results": {"notes": ["The lowest orders that were compared lie within 1 meV per magnetic atom of each other, so in this method the crystal would order only below about 10 K, if at all, unless other pairs of spins couple more strongly.", "Through its 6 O, Eu shares corners with 6 Sb. Through its 3 O, Sb shares corners with 3 Eu. That count leaves out K.", "The formation energy is relative to bcc K, distorted bcc Eu (antiferromagnetic in r²SCAN), rhombohedral Sb and O₂ molecules.", "The relaxed crystal is itself among the listed phases, one built by analogy with a form of K₃SmSb₂O₆.", "Its Eu has a moment of about 6 μB, which marks it as trivalent, or nearly so. The real trivalent ion has no moment in its ground state, since its orbital moment, which is left out here, cancels its spin. r²SCAN also puts its one empty majority-spin 4f level at or just above the Fermi level, which closes any real gap or makes it far too narrow.", "The magnetic order is undecided, since the lowest states are too close to rank with confidence.", "The gap depends on the order: in r²SCAN and on the same k-points, another state, with opposed spins and no net moment, has a gap that is 0.07 eV wider.", "The band gap is indirect, from M to H. Both edges of the gap belong to the majority spin. The least direct gap within one spin lies at M."]}, "run_times": {"relaxation_and_ground_state": ["The learned potential PET-OMat, first guess at the structure, which DFT may not use (12 atoms): 9 s on 4 vCPUs (AMD EPYC).", "r²SCAN single point, 5 runs (12 atoms, spin-polarised): from 12 s (100 k-points, light settings) to 28 s (6×6×6 k-mesh) on 4 vCPUs, summing to 98 s.", "r²SCAN single point, 4 runs (24 atoms, spin-polarised): from 6 s (50 k-points, light settings) to 19 s (72 k-points, light settings) on 16 vCPUs, summing to 45 s.", "r²SCAN relaxation (12 atoms, 100 k-points, spin-polarised, 7 steps): 8 s on 16 vCPUs (AMD EPYC).", "r²SCAN single point with band energies, 2 runs (12 atoms, 6×6×6 k-mesh, spin-polarised): 14 s (bands at 27 k-points) and 18 s (bands at 76 k-points) on 16 vCPUs (Intel Xeon).", "r²SCAN single point with band energies (12 atoms, 4×4×4 k-mesh, bands at 18 k-points, spin-polarised): 21 s on 4 vCPUs (AMD EPYC).", "r²SCAN+SOC single point with band energies (12 atoms, 4×4×4 k-mesh, bands at 18 k-points): 9 s on 16 vCPUs (AMD EPYC).", "Together these used 34 vCPU-minutes."]}}